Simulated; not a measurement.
{"formula": "SrHfTeO6", "space_group": "P-31c", "property": "lattice thermal conductivity", "of": {"temperature_K": 600}, "method": {"name": "the phonons' Boltzmann equation with three-phonon, four-phonon and isotope scattering, and wave-like tunnelling between branches, on forces from r²SCAN", "program": "The DFT code, phono3py 4.13 and FourPhonon 1.3, with our own scripts for the force constants", "known_error": "In our test of r²SCAN near 300 K on 44 crystals that are bonded in three dimensions, it lay typically 13% above single crystals' measured values and 50% above polycrystals', and one in ten was off by a factor of 2."}, "notes": ["The crystal is taken as perfectly ordered, and any mixing of its elements on one kind of site, as in a solid solution, would usually lower the conductivity, and greatly if their masses differ widely.", "The conductivity is a mean over directions, for the perfect lattice as it is at 0 K, whether or not that survives to this temperature.", "The force constants were fitted to the forces in 78 randomly displaced supercells, with Born charges found by perturbation theory with r²SCAN.", "The strongest bonds set the cubic forces' share, which says little of a loosely held atom.", "The carriers' medians are weighted by the heat that each mode carries, and that of the free path needn't be the product of the other two. These medians follow whichever modes still carry the heat, so more scattering can raise them.", "The carriers' speed along a direction is only its part that way, and the figures that name no direction are of the mean.", "Branches are counted from the lowest at each wavevector.", "The phonons' mesh has 405 wavevectors, and a listed mode's share of the heat is that of all its equivalent wavevectors together. The modes nearest Γ also stand for the longer waves that the mesh misses, so their shares, and those of the lowest frequencies, depend on the mesh.", "Tunnelling between branches is in the conductivity, and is left out of the shares of the heat and of the medians.", "Wavevectors q are in the reciprocal axes of the conventional cell.", "The values leave out spin–orbit coupling.", "The remaining notes are on the crystal's structure and ground state.", "The gap in r²SCAN is typically 20 to 30% too narrow, by our tests."], "caution": "Some of these results are doubtful; see the notes after them.", "values": {"conductivity_W_per_m_K": 2.9, "conductivity_by_axis_W_per_m_K": {"a": 3.4, "b": 3.4, "c": 1.7}, "isotopically_pure_conductivity_W_per_m_K": 2.9, "conductivity_in_100_nm_grains_W_per_m_K": 2.3, "conductivity_by_axis_within_one_100_nm_grain_W_per_m_K": {"a": 2.8, "b": 2.8, "c": 1.4}, "frequency_below_which_heat_is_carried_in_100_nm_grains_cm-1": {"50%": 63, "90%": 176}, "percent_of_heat_by_the_lowest_three_branches_in_100_nm_grains": 54, "lattice_thermal_diffusivity_mm2_per_s": 1.1, "isochoric_heat_capacity_MJ_per_m3_K": 2.59, "heat_carriers": {"median_free_path_nm": 15, "median_speed_km_per_s": 2.4, "median_lifetime_ps": 5.6, "percent_of_heat_capacity_that_carries_half_the_heat": 1.0}, "heat_carriers_along_the_best_direction": {"median_speed_km_per_s": 2.1, "median_lifetime_ps": 5.5, "percent_of_heat_capacity_that_carries_half_the_heat": 0.63}, "heat_carriers_along_the_worst_direction": {"median_speed_km_per_s": 1.5, "median_lifetime_ps": 7.0, "percent_of_heat_capacity_that_carries_half_the_heat": 0.57}, "frequency_below_which_heat_is_carried_cm-1": {"50%": 53, "90%": 153}, "percent_of_heat_by_frequency_cm-1": {"0 to 50": 42, "50 to 100": 42, "100 to 150": 5, "150 to 200": 3, "200 to 250": 1, "250 to 300": 2, "over 300": 4}, "percent_of_heat_by_branch": {"1": 16, "2": 17, "3": 28, "4": 7, "5": 9, "6": 8, "7 to 54": 15}, "modes_that_carry_the_most_heat": [{"branch": 3, "at": "q = (1/9, 0, 0)", "equivalent_wavevectors": 6, "frequency_cm-1": 48, "speed_km_per_s": 5.9, "lifetime_ps": 17, "percent_of_heat": 10.2}, {"branch": 3, "at": "q = (1/9, 0, 1/5)", "equivalent_wavevectors": 12, "frequency_cm-1": 53, "speed_km_per_s": 5.3, "lifetime_ps": 7.7, "percent_of_heat": 6.2}, {"branch": 2, "at": "q = (1/9, 0, 1/5)", "equivalent_wavevectors": 12, "frequency_cm-1": 28, "speed_km_per_s": 3.0, "lifetime_ps": 16, "percent_of_heat": 4.0}, {"branch": 1, "at": "q = (1/9, 0, 1/5)", "equivalent_wavevectors": 12, "frequency_cm-1": 25, "speed_km_per_s": 2.5, "lifetime_ps": 22, "percent_of_heat": 3.8}, {"branch": 2, "at": "q = (1/9, 0, 0)", "equivalent_wavevectors": 6, "frequency_cm-1": 25, "speed_km_per_s": 3.1, "lifetime_ps": 14, "percent_of_heat": 2.4}, {"branch": 3, "at": "q = (0, 0, 1/5)", "equivalent_wavevectors": 2, "frequency_cm-1": 25, "speed_km_per_s": 3.8, "lifetime_ps": 34, "percent_of_heat": 2.4}, {"branch": 5, "at": "q = (1/9, 0, 2/5)", "equivalent_wavevectors": 12, "frequency_cm-1": 63, "speed_km_per_s": 4.1, "lifetime_ps": 4.7, "percent_of_heat": 1.8}, {"branch": 5, "at": "q = (1/9, 1/9, 0)", "equivalent_wavevectors": 6, "frequency_cm-1": 81, "speed_km_per_s": 5.3, "lifetime_ps": 4.7, "percent_of_heat": 1.8}], "heat_capacity_weighted_anharmonic_linewidth_percent_of_frequency": 3.1, "cubic_forces_at_classical_thermal_displacements_percent_of_harmonic": 19, "four_phonon_percent_of_heat_carrying_phonons_scattering": 9, "tunnelling_percent_of_conductivity": 11}, "structure": {"cell": {"a": 5.388, "c": 10.554}, "sites": [["Sr", "2b", 0, 0, 0], ["Hf", "2c", "1/3", "2/3", 0.25], ["Te", "2d", "2/3", "1/3", 0.25], ["O", "12i", 0.0217, 0.3886, 0.6468]], "relaxed_in": "r²SCAN", "starting_structure": "a calculated one from the Alexandria database"}, "ground_state": {"method": "r²SCAN", "program": "dft", "energy_above_hull_meV_per_atom": 12, "magnetic_order": "none"}, "notes_on_the_results": {"notes": ["The conductivity would be 10% higher without four-phonon scattering, and unchanged in the relaxation-time approximation.", "Our own correction for the longest sound waves, which phono3py's mesh samples poorly, gives 12% of the conductivity.", "The grains' walls are taken to scatter every phonon. The conductivity in grains includes 0.32 W/(m K) of tunnelling, which was calculated again with the walls' scattering added to the modes' widths. The values by axis within one grain include tunnelling.", "Tunnelling isn't calculated again for the mean values without four-phonon scattering and with one isotope of each element, but is held at 0.32 W/(m K).", "By the fitted force constants, the lowest optical mode at Γ is 59 cm⁻¹, moving the atoms mostly perpendicular to c, with 47% of its kinetic energy on Hf, 31% on Te and 22% on O; and the lowest mode of the waves that double the cell, at M, is 31 cm⁻¹, with 49% of its kinetic energy on Hf, 33% on Sr and 11% on O. Under 40 cm⁻¹ the fit can be off by tens of cm⁻¹, and can hide a weak instability. A mode can be low because its atoms are heavy, so these shares needn't show which atom is held most loosely.", "A separate calculation of its harmonic spectrum, by frozen waves, found no imaginary mode at its own wavevectors."]}, "run_times": {"this_property": ["Drawing of randomly displaced supercells: 2 s on 4 vCPUs (Intel Xeon).", "r²SCAN single point, 42 runs: from 11 s (54 atoms, 3 k-points) to 28 s (72 atoms, 3 k-points) on 4 vCPUs (AMD EPYC), summing to 15 min.", "r²SCAN single point, 40 runs: from 7 s (72 atoms, 4 k-points) to 35 s (90 atoms, 2×2×2 k-mesh) on 16 vCPUs (AMD EPYC), summing to 9.4 min.", "r²SCAN DFPT permittivity and Born charges with their ground state (18 atoms, 48 k-points, further k-points of its own for the field's response): 16 s on 16 vCPUs (AMD EPYC).", "phono3py and FourPhonon, phonon Boltzmann transport with three-phonon scattering and randomly sampled four-phonon processes, after a fit of force constants to given forces (18 atoms, 405 three-phonon q-points): 3.8 min on 16 vCPUs (AMD EPYC).", "Together these used 4.6 vCPU-hours."]}}